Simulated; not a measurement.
{"formula": "TiTe2", "space_group": "R-3m", "property": "relaxed structure and formation energy", "method": {"name": "r²SCAN+rVV10", "program": "dft", "known_error": "On layered crystals in our tests, it missed measured formation enthalpies by 0.08 eV per atom and volumes by 1.9% on average. Its competing phases and elements may have used one too. Put on one zero, their energies agreed within 0.13 meV per atom in nine of ten, but about one magnetic run in fifty ended in another state."}, "notes": ["A learned potential took the relaxation's first steps, and DFT finished it. No distortion of lower symmetry was looked for, except any that an order of spins or orbitals brings, so the crystal may be unstable against one.", "The values with spin–orbit coupling rest on a further run, with no atom moved. All the others leave it out.", "The hull is built from a list of measured and predicted phases of these elements, in the same method. Most of those were relaxed by a learned potential and then loosely by DFT, which in a few left the potential's cell as it was.", "In our tests the cohesive energies of 22 transition metals missed by 0.4 eV per atom on average, and a compound carries its elements' errors in proportion.", "The states at the Fermi level are averaged over about 0.1 eV.", "The formation energy is relative to ω-Ti (lower in r²SCAN+rVV10 than its usual form) and trigonal Te."], "caution": "Some of these results are doubtful; see the notes after them.", "structure": {"cell": {"a": 3.765, "c": 22.284}, "sites": [["Ti", "3a", 0, 0, 0], ["Te", "6c", 0, 0, 0.4101]], "relaxed_in": "r²SCAN+rVV10", "before_relaxation": {"source": "a guess, made by putting other elements into another crystal's structure, and relaxing or resizing it with learned potentials", "space_group": "R-3m", "cell": {"a": 3.766, "c": 28.46}, "sites": [["Ti", "3a", 0, 0, 0], ["Te", "6c", 0, 0, 0.3941]]}}, "values": {"formation_energy_eV_per_atom": -0.792, "energy_above_hull_meV_per_atom": 39, "cohesive_energy_eV_per_atom": 4.1, "band_gap_eV": 0.0, "states_at_fermi_level_per_eV_per_atom": 0.41, "unenhanced_sommerfeld_coefficient_mJ_per_K2_per_mol_of_atoms": 0.97, "density_g_per_cm3": 5.52, "volume_Å3_per_atom": 30.4, "magnetic_order": "none", "formation_energy_with_spin_orbit_eV_per_atom": -0.788, "band_gap_with_spin_orbit_eV": 0.0, "states_at_fermi_level_with_spin_orbit_per_eV_per_atom": 0.43, "dimensions_of_bonding": 2, "is_polar": false, "nearest_neighbours_Å": {"Ti–Te": 2.77}, "neighbours": {"Ti": "6 Te at 2.77 Å [TiTe₆ octahedron, angles 86 to 94°]", "Te": "3 Ti at 2.77 Å"}, "shortest_distances_of_other_pairs_Å": {"Ti–Ti": 3.77}, "lowest_mixture_of_other_formulas": [{"formula": "Ti13Te24", "space_group": "P-1", "share_of_atoms": 0.902, "formation_energy_eV_per_atom": -0.838, "structure_is_by_analogy": true}, {"formula": "TiTe5", "space_group": "Cmcm", "share_of_atoms": 0.098, "formation_energy_eV_per_atom": -0.41, "structure_is_by_analogy": true}], "energy_above_that_mixture_meV_per_atom": 4}, "measured": ["Measured on TiTe2 (P-3m1): band gap 0 eV (metallic, no gap).", "Measured on TiTe2 (P-3m1): cohesive energy 3.84 eV per atom (heats of formation).", "Measured on TiTe2 (hexagonal, P-3m1): density 6.34 g/cm³.", "Measured on TiTe2 (P-3m1): density 6.28 g/cm³.", "Measured on TiTe2 (P-3m1): formation enthalpy -50.9 kcal/mol.", "Measured on TiTe2 (P-3m1): volume 26.76 Å³/atom (diffraction)."], "notes_on_the_results": {"notes": ["In a separate calculation of its elastic constants at 0 K, a strain lowered the structure's energy, so it came out mechanically unstable. These values are for it undistorted.", "The crystal's relaxation moved far from the starting structure.", "The strongest bonds, judged by their lengths, form layers, and the shortest contact between those is Te–Te at 4.01 Å.", "The crystal lies 39 meV per atom above another structure of this formula, in space group P-3m1. That structure has a formation energy of −0.831 eV per atom and 27.2 Å³ per atom, and is listed with 9 atoms in its primitive cell. On its own mesh of k-points, that structure's gap is zero in r²SCAN+rVV10.", "No lower state came from starting with parallel spins."]}, "run_times": {"relaxation_and_ground_state": ["The learned potential PET-MAD, first guess at the structure, which DFT may not use (3 atoms): 15 s on 4 vCPUs (AMD EPYC).", "r²SCAN+rVV10 single point, 4 runs (3 atoms): from 5 s (432 k-points, light settings) to 7 s (432 k-points, spin-polarised, light settings) on 4 vCPUs (AMD EPYC), summing to 25 s.", "r²SCAN+rVV10 relaxation, 3 runs (3 atoms): from 10 s to 15 s (both of those: 432 k-points, spin-polarised, 9 steps) on 16 vCPUs (AMD EPYC), summing to 38 s.", "r²SCAN+rVV10 relaxation (3 atoms, 400 k-points, 4 steps): 9 s on 4 vCPUs (AMD EPYC).", "r²SCAN+rVV10 single point with band energies (3 atoms, 578 k-points, bands at 267 k-points): 10 s on 4 vCPUs (AMD EPYC).", "r²SCAN+rVV10 single point with density of states (3 atoms, 1,728 k-points): 11 s on 4 vCPUs (AMD EPYC).", "r²SCAN+rVV10+SOC single point with density of states (3 atoms, 1,728 k-points): 14 s on 16 vCPUs (AMD EPYC).", "Together these used 19 vCPU-minutes."]}}